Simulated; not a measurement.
{"formula": "AgGaTe2", "space_group": "I-42d", "property": "relaxed structure and ground state", "method": {"name": "AM05", "program": "VASP 6.6.1", "in_general": "The crystal is relaxed with density functional theory in VASP, a plane-wave PAW code, using AM05, a GGA functional, with spin. DFT starts from a learned potential's guess (PET-MAD or PET-OMat) where that lies near the starting structure, and from the starting structure too where the guess goes far. A few collinear magnetic orders are tried wherever a moment survives, and the relaxation keeps the starting symmetry unless such an order lowers it. All this is at 0 K, for perfectly ordered crystals, without zero-point energy, spin–orbit coupling, a Hubbard U or long-range dispersion forces. VASP gives the energies, forces and stresses, and our own optimiser moves the atoms and the cell, with the stress corrected for the finite cutoff.", "caveats": ["Spin–orbit coupling, which is left out, may narrow or close this gap. In our tests on 257 tellurides, pooled over methods from PBE and r²SCAN to hybrids and G₀W₀, it took 0.2 eV off the gap in the median, and up to 0.6."]}, "values": {"volume_Å3_per_atom": 30.14, "density_g_per_cm3": 5.96, "formation_energy_eV_per_atom": -0.249, "band_gap_eV": 0.28, "least_direct_gap_eV": 0.28, "magnetic_order": "none"}, "structure": {"cell": {"a": 6.296, "c": 12.167}, "sites": [["Ag", "4a", 0, 0, 0], ["Ga", "4b", 0, 0, 0.5], ["Te", "8d", 0.264, 0.25, 0.125]], "relaxed_in": "AM05", "starting_structure": "a measured one from the Crystallography Open Database", "before_relaxation": {"space_group": "I-42d", "cell": {"a": 6.288, "c": 11.94}, "sites": [["Ag", "4a", 0, 0, 0], ["Ga", "4b", 0, 0, 0.5], ["Te", "8d", 0.26, 0.25, 0.125]]}}, "measured": ["Measured at an unlisted temperature: a = 6.288 Å and c = 11.940 Å (Hahn et al., Zeitschrift für anorganische und allgemeine Chemie, 1953; COD 1509354). The relaxed volume is 2.2% larger. In the measured cell, the relaxed fractional coordinates put every atom within 0.03 Å of its measured place."], "notes_on_the_results": {"notes": ["Relaxed AgGaTe₂: space group I-42d, 8 atoms in the primitive cell, 30.14 Å³ per atom, 5.96 g/cm³", "Neighbours: Ag has 4 Te at 2.75 Å [AgTe₄ tetrahedron]. Ga has 4 Te at 2.65 Å [GaTe₄ tetrahedron]. Te has 2 Ga at 2.65 Å and 2 Ag at 2.75 Å.", "Formation energy: −0.249 eV per atom, from fcc Ag (space group Fm-3m), α-Ga (space group Cmce) and trigonal Te (space group P3_121).", "Magnetism: no moments survive from a start with parallel spins.", "Band gap (AM05): 0.28 eV, direct, at Γ. Spin–orbit coupling, which is left out, may narrow or close this gap. In our tests on 257 tellurides, pooled over methods from PBE and r²SCAN to hybrids and G₀W₀, it took 0.2 eV off the gap in the median, and up to 0.6."]}, "run_times": {"this_calculation": ["VASP, AM05 single point, 3 runs (8 atoms): from 32 s (3×3×3 k-mesh, spin-polarised, light settings) to 70 s (5×5×5 k-mesh) on 16 vCPUs (AMD EPYC), summing to 2.8 min.", "The learned potential PET-OMat, finite-difference Hessian to precondition DFT's relaxation (8 atoms): 7 s on 4 vCPUs (Intel Xeon).", "VASP, AM05 relaxation (8 atoms, 36 k-points, 3 steps): 2.1 min on 16 vCPUs (AMD EPYC).", "VASP, AM05 single point with band energies (8 atoms, 5×5×5 k-mesh, bands at 67 k-points): 87 s on 16 vCPUs (Intel Xeon).", "Together these used 1.7 vCPU-hours."]}}